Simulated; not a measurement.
{"formula": "SrCaNF", "space_group": "R3m", "property": "point defect", "of": {"defect": "Li on Ca's site"}, "method": {"name": "HSE06 supercell at one k-point, with the atoms held where r²SCAN left them after a search in PBEsol, and corrected for its size", "program": "VASP 6.6.1, with our DFT code for the band gap and the permittivities, and pydefect 0.10.1 for the correction", "known_error": "Only two deep acceptors' levels were checked, which were 0.06 and 0.13 eV deeper than measured; it binds localised holes less deeply than our study in r²SCAN, by up to 2 eV in the widest gaps."}, "notes": ["Charges from +1 to −1 were calculated, in a supercell of 48 atoms whose images lie 9.6 Å apart. There, at one mean-value k-point, away from Γ, VASP relaxed eight defect structures with PBEsol, and then, with r²SCAN, the best at each charge that the defect held. A relaxation stops, often at its first step in the second functional, once it is predicted to gain under 4 meV more in the first or 8 meV in the second, and that gain is counted. One that runs out of steps may have up to 50 meV left. The size correction (after Kumagai and Oba) uses a static permittivity of 12 to 22 by axis.", "Only the nearest neighbours are listed, so longer bonds may be left out.", "The remaining notes are on the crystal's structure and ground state.", "The gap in r²SCAN is typically 20 to 30% too narrow, by our tests."], "caution": "Some of these results are doubtful; see the notes after them.", "values": {"host_band_gap_eV": 2.85, "stable_charges": [0, -1], "further_charges_may_be_stable": true, "transition_levels": [{"charges": "0/-1", "above_valence_band_eV": 0.63, "below_conduction_band_eV": 2.22}]}, "structure": {"cell": {"a": 3.644, "c": 17.791}, "sites": [["Sr", "3a", 0, 0, 0], ["Ca", "3a", 0, 0, 0.4805], ["N", "3a", 0, 0, 0.7462], ["F", "3a", 0, 0, 0.2378]], "relaxed_in": "r²SCAN", "starting_structure": "a calculated one from the Open Quantum Materials Database"}, "ground_state": {"method": "r²SCAN", "program": "our DFT code", "energy_above_hull_meV_per_atom": 21, "magnetic_order": "none"}, "notes_on_the_results": {"notes": ["VASP then ran HSE06 on two of the defect's structures and on the perfect cell, with the atoms held. Those are the states that were stable in r²SCAN or might become so, and the hybrid hasn't tested any other charge. The valence-band top is the perfect cell's highest level, moved by r²SCAN's step from its k-point to the true top, and the gap of 2.9 eV is HSE06's by our DFT code.", "As the Fermi level rises through the gap, the defect's charge goes from 0 to −1. (0/−1) lies 0.63 eV above the valence-band top and 2.22 eV below the conduction-band bottom. No positive state was found to be stable in the gap (but no starting structure put a second hole into the first one's distortion).", "Counting from the valence-band top, the study from r²SCAN's energies, in the same gap, has (0/−1) at 0.78 eV. That study's energy at a charge of 0 isn't plain r²SCAN's, whose self-interaction tends to spread a carrier. The trapped hole's energy is taken from its orbital, as calculated in the same structure without that carrier.", "At a charge of −1, it has 3 N at 2.22 to 2.27 Å, where Ca had 3 N at 2.42 Å and 3 F at 2.65 Å (of which 3 F are now 3.19 to 3.23 Å away), and lies 0.5 Å off the site. At a charge of 0, with one unpaired electron and 68% of the atoms' spin on one N, it has 3 N at 2.14 to 2.38 Å, where Ca had 3 N at 2.42 Å and 3 F at 2.65 Å (of which 3 F are now 3.05 to 3.27 Å away), and lies 0.5 Å off the site.", "With self-interaction taken out, the study in r²SCAN traps a hole 0.78 eV from the valence-band top, at a charge of 0. Methods can differ by half an eV or more on such a carrier, even on one structure.", "HSE06 often makes so wide a gap too narrow, by a few tenths of an eV or, in the widest, by over 2 eV, so levels may lie further from one edge or both than is given, and one just inside the true gap may be missed."]}, "run_times": {"this_property": ["Our DFT code, r²SCAN single point (4 atoms, 196 k-points): 6 s on 4 vCPUs (Intel Xeon).", "Our DFT code, HSE06 single point with band energies (4 atoms, 196 k-points, bands at 2 k-points): 16 s on 16 vCPUs (AMD EPYC).", "Our DFT code, r²SCAN single point with band energies (4 atoms, 256 k-points, bands at 4 k-points): 6 s on 4 vCPUs (Intel Xeon).", "Our DFT code, r²SCAN DFPT Γ-point phonons, permittivity and Born charges with their ground state (4 atoms, 242 k-points, further k-points of its own for the field's response): 27 s on 4 vCPUs (Intel Xeon).", "pydefect, finite-size charge corrections, 12 runs: 1 to 3 s each on 4 vCPUs, summing to 18 s.", "Its runs, timed or not, include those on the perfect crystal, and the semilocal search for the defect's structures."]}}